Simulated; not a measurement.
{"material": "amorphous Ga₃₈Bi₃₆Te₂₆ oxide", "nominal_atomic_percent": {"Bi": 13.69, "Ga": 14.45, "O": 61.98, "Te": 9.89}, "how_its_cells_were_made": "The learned potential PET-MAD-S 1.6 cooled 6 melts of about 100 atoms (starting temperature 3400 to 4200 K) at 74 to 93 K/ps, with its pressure corrected to DFT's, to 45% of their starting temperature, and then to 300 K in a few ps. VASP, in r²SCAN+rVV10 without spin, then relaxed each glass's atoms and volume at 0 K. Springs kept the hot anions from pairing. So fast a quench leaves more disorder than a real glass has, and the composition may really crystallise or unmix.", "cell": "Number 3 of 6. One cell's values scatter about the glass's.", "atoms_in_the_cell": {"Bi": 14, "Ga": 14, "O": 62, "Te": 10}, "structure": {"method": "A learned potential's quench, last relaxed in r²SCAN+rVV10 by our DFT code.", "cubic_cell_side_angstrom": 11.74, "positions_angstrom": {"Bi": [[1.02, 0.72, 8.96], [0.11, 5.26, 8.78], [2.75, 6.53, 0.13], [1.53, 8.78, 8.38], [4.02, 10.01, 5.5], [0.35, 9.1, 11.63], [0.47, 3.07, 0.3], [9.86, 0.29, 0.34], [3.37, 3.55, 10.13], [11.66, 2.74, 6.14], [3.54, 10.61, 10.78], [7.01, 9.9, 0.42], [5.11, 4.78, 5.96], [10.39, 5.0, 3.53]], "Ga": [[9.21, 8.71, 2.11], [4.0, 1.71, 4.82], [6.25, 7.43, 3.53], [9.03, 4.65, 10.59], [4.78, 0.62, 1.71], [10.86, 6.11, 0.45], [11.42, 10.24, 5.86], [3.62, 6.19, 3.2], [7.24, 6.36, 0.93], [1.81, 3.44, 3.65], [9.89, 9.63, 9.38], [9.84, 2.16, 9.11], [4.22, 9.15, 2.4], [8.01, 7.31, 9.84]], "O": [[1.73, 2.34, 2.14], [8.7, 3.4, 3.41], [2.64, 8.7, 11.22], [4.18, 0.52, 3.43], [2.06, 4.35, 0.03], [8.31, 8.85, 8.98], [1.89, 2.07, 10.38], [11.19, 3.21, 8.35], [9.73, 3.76, 5.86], [11.41, 8.58, 9.54], [10.05, 11.07, 8.27], [2.25, 2.22, 4.95], [5.1, 9.39, 9.54], [10.4, 0.12, 5.75], [7.4, 8.26, 1.97], [5.16, 3.13, 4.72], [8.9, 1.6, 7.58], [4.99, 10.28, 1.21], [7.25, 4.7, 5.67], [1.41, 10.76, 10.11], [5.83, 10.06, 6.85], [4.48, 0.54, 6.15], [10.93, 4.65, 10.8], [7.41, 7.94, 5.05], [4.2, 2.62, 8.02], [2.54, 4.99, 4.28], [2.16, 4.87, 9.01], [8.83, 10.45, 1.68], [8.58, 2.98, 10.14], [6.91, 7.49, 11.22], [6.23, 4.79, 0.37], [10.94, 1.15, 10.2], [9.76, 9.31, 6.17], [2.15, 6.79, 2.13], [5.24, 9.22, 3.98], [2.44, 9.65, 2.49], [4.97, 6.33, 4.56], [4.08, 4.69, 2.16], [6.58, 0.45, 1.11], [4.95, 2.42, 1.03], [4.73, 7.42, 2.17], [5.33, 1.06, 10.33], [0.31, 11.72, 1.25], [10.37, 7.86, 0.97], [10.12, 10.24, 11.09], [3.02, 0.28, 0.98], [11.4, 4.83, 1.7], [11.72, 3.48, 4.04], [8.73, 5.83, 9.22], [0.57, 7.43, 7.01], [8.03, 0.32, 10.72], [0.68, 6.87, 11.4], [3.89, 8.32, 7.1], [0.88, 10.37, 7.21], [9.87, 8.08, 3.71], [0.28, 6.57, 4.53], [8.93, 5.64, 0.41], [0.58, 9.91, 4.35], [3.43, 11.71, 8.6], [0.61, 4.73, 6.53], [2.51, 7.89, 4.49], [6.95, 5.86, 2.7]], "Te": [[1.65, 6.25, 5.82], [8.91, 11.58, 6.89], [9.2, 7.66, 5.41], [1.74, 0.35, 2.39], [6.79, 1.67, 11.34], [8.11, 3.1, 5.15], [5.79, 3.95, 2.02], [4.95, 0.91, 8.02], [5.57, 8.57, 7.96], [1.12, 8.37, 3.26]]}}, "density": {"method": "The volume that VASP's r²SCAN+rVV10 gave after the learned potential's quench.", "known_error": "It was 4% from the measured density (root mean square) in 45 oxide glasses and dense films.", "g_per_cm3": 6.33}, "thermal_conductivity": {"method": "Calculated by the harmonic theory of Allen and Feldman, in r²SCAN+rVV10 without spin, by our plane-wave PAW DFT code. That relaxed the cell's atoms again at its volume, to 0.003 eV/Å, and found its force constants by perturbation theory, at 500 eV and Γ. They were interpolated to 4×4×4 wavevectors, with the long-ranged forces of the Born charges. A mode's diffusivity sums its couplings to the others by the heat flux, and we gave that sum's delta function a Gaussian's standard deviation of 0.88 meV, which is four spacings of the lower half of the modes. The modes have Bose–Einstein statistics, and the structure is frozen at every temperature. Anharmonicity, the long free paths of sound waves, any electrons' heat and a film's interfaces are left out.", "known_error": "It usually reads low, and it failed its check on films. For about 55 bulk oxide glasses at room temperature, it gave a median 0.8 of the measured value, and 0.65 to 1.1 for eight in ten. About a quarter of those were measured as diffusivities, which we multiplied by our own heat capacities. For 19 oxide and nitride films the median was 0.8 too, but that range was 0.5 to 1.6, and it predicted the changes between one laboratory's films no better than assuming none. In–Zn and In–Ga–Zn oxides read 0.45 to 0.75, and no oxide of Hf or Zr could be checked. Other temperatures are nearly unchecked, and the cold values can be much lower still, as Si₃N₄'s was at 100 K.", "at_300_k_w_per_m_k": 0.464, "along_x_y_and_z_at_300_k_w_per_m_k": [0.422, 0.52, 0.45], "by_temperature_w_per_m_k": {"100 K": 0.274, "150 K": 0.348, "200 K": 0.4, "250 K": 0.437, "300 K": 0.464, "400 K": 0.496, "500 K": 0.515, "600 K": 0.526}}, "dielectric_response": {"method": "Perturbation theory in r²SCAN+rVV10 by our DFT code, on a shifted 2×2×2 mesh, with the ions' part from the harmonic modes at Γ. One soft mode can dominate that part in a cell.", "known_error": "These weren't themselves checked against measurements. In 356 oxide cells both constants were a median 2% above those of a method in VASP, whose static constant erred by about 25% against measured oxides. That one was 1.6 to 1.8 times too high for five of nine films with much La or Zr, and only 0.4 to 0.6 of the four highest measured constants, those of Nb₂O₅, SrTa₂O₆, LaLuO₃ and a bismuth borate.", "electronic_dielectric_constant": 4.2, "static_dielectric_constant": 21.0, "mean_born_charges_e": {"Bi": 3.93, "Ga": 3.0, "O": -2.17, "Te": 3.76}}, "run_times": ["r²SCAN+rVV10 relaxation, perturbation theory with a field and Allen–Feldman sums in our DFT code (100 atoms): 765 s on 16 vCPUs (AMD EPYC)."]}